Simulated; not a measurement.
{"formula": "YMgRh2Ge2", "space_group": "P-3m1", "property": "relaxed structure and formation energy", "method": {"name": "r²SCAN", "program": "dft", "known_error": "On alloys and other crystals with few anions or none in our tests, it missed measured formation enthalpies by 0.05 eV per atom and volumes by 1.5% on average. Its competing phases and elements may have used any of our builds. Put on one zero, their energies agreed within 0.13 meV per atom in nine of ten, but about one magnetic run in fifty ended in another state."}, "notes": ["A learned potential took the relaxation's first steps, and DFT finished it. No distortion of lower symmetry was looked for, except any that an order of spins or orbitals brings, so the crystal may be unstable against one.", "The hull is built from a list of measured and predicted phases of these elements, in the same method. Most of those were relaxed by a learned potential and then loosely by DFT, which in a few left the potential's cell as it was.", "In our tests the cohesive energies of 22 transition metals missed by 0.4 eV per atom on average, and a compound carries its elements' errors in proportion.", "The states at the Fermi level are averaged over about 0.1 eV.", "The formation energy is relative to hcp Y (ferromagnetic in r²SCAN, unlike the real metal; the moments lower that metal by about 40 meV per Y atom), hcp Mg, fcc Rh and diamond Ge.", "Our list of phases has no other structure of this formula, so none was compared."], "structure": {"cell": {"a": 4.248, "c": 6.696}, "sites": [["Y", "1a", 0, 0, 0], ["Mg", "1b", 0, 0, 0.5], ["Rh", "2d", "1/3", "2/3", 0.3557], ["Ge", "2d", "1/3", "2/3", 0.7353]], "relaxed_in": "r²SCAN", "before_relaxation": {"source": "a calculated one from the Alexandria database", "space_group": "P-3m1", "cell": {"a": 4.29, "c": 6.669}, "sites": [["Y", "1a", 0, 0, 0], ["Mg", "1b", 0, 0, 0.5], ["Rh", "2d", "1/3", "2/3", 0.3535], ["Ge", "2d", "1/3", "2/3", 0.7396]]}}, "values": {"formation_energy_eV_per_atom": -0.83, "energy_above_hull_meV_per_atom": 15, "cohesive_energy_eV_per_atom": 4.91, "band_gap_eV": 0.0, "states_at_fermi_level_per_eV_per_atom": 0.42, "unenhanced_sommerfeld_coefficient_mJ_per_K2_per_mol_of_atoms": 0.99, "density_g_per_cm3": 7.37, "volume_Å3_per_atom": 17.44, "magnetic_order": "none", "dimensions_of_bonding": 3, "is_polar": false, "nearest_neighbours_Å": {"Rh–Ge": 2.53, "Mg–Rh": 2.64, "Y–Ge": 3.03}, "neighbours": {"Y": "6 Ge at 3.03 Å, 2 Mg at 3.35 Å and 6 Rh at 3.42 Å", "Mg": "6 Rh at 2.64 Å, 6 Ge at 2.92 Å and 2 Y at 3.35 Å", "Rh": "4 Ge (3 at 2.53 and 1 at 2.54 Å), 3 Mg at 2.64 Å, 3 Rh at 3.12 Å and 3 Y at 3.42 Å", "Ge": "4 Rh (3 at 2.53 and 1 at 2.54 Å), 3 Mg at 2.92 Å and 3 Y at 3.03 Å"}, "shortest_distances_of_other_pairs_Å": {"Ge–Ge": 3.99}, "lowest_mixture_of_other_formulas": [{"formula": "Y4MgRh6Ge6", "space_group": "Im-3m", "share_of_atoms": 0.708, "formation_energy_eV_per_atom": -0.961, "structure_is_from": "our own calculations"}, {"formula": "Mg3Rh2Ge2", "space_group": "Pbcm", "share_of_atoms": 0.292, "formation_energy_eV_per_atom": -0.564, "structure_is_by_analogy": true}], "energy_above_that_mixture_meV_per_atom": 15}, "notes_on_the_results": {"notes": ["No lower state came from starting with parallel or opposed spins."]}, "run_times": {"relaxation_and_ground_state": ["The learned potential PET-MAD, first guess at the structure, which DFT may not use (6 atoms): 14 s on 4 vCPUs (AMD EPYC).", "r²SCAN single point, 10 runs: from 7 s (6 atoms, 450 k-points, spin-polarised, light settings) to 17 s (12 atoms, 225 k-points, spin-polarised, light settings) on 4 vCPUs (AMD EPYC), summing to 1.7 min.", "r²SCAN single point, 2 runs (12 atoms, 288 k-points, spin-polarised, light settings): 12 to 16 s each on 16 vCPUs (AMD EPYC).", "r²SCAN relaxation (6 atoms, 450 k-points, 6 steps): 18 s on 4 vCPUs (AMD EPYC).", "r²SCAN single point with band energies (6 atoms, 450 k-points, bands at 231 k-points): 17 s on 4 vCPUs (AMD EPYC).", "Together these used 18 vCPU-minutes."]}}